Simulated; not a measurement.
{"material": "amorphous SiO₂/largely crystalline HfO₂ with an oxide layer of 50% Sr and 50% Zr, at 10.9×10¹⁴ cations/cm²", "family": "thinner and thicker dipole layers between amorphous silica and largely crystalline hafnia", "design": {"dopant": "Zr", "codopant": "Sr", "share": 50, "cations": 12}, "added_cations_1e14_per_cm2": {"Sr": 5.44, "Zr": 5.44}, "method": "Learned potentials made this structure. NEP89 quenched the two films, and PET-MAD relaxed them, and then, with every mass set to 25 u, melted the middle of the stack at 5000 K, held it at 3200 K for 4.5 ps, cooled it to 1400 K in 9 ps and then to 100 K, and relaxed it. r²SCAN at 500 eV (PAW, Γ point, dipole correction) then relaxed it for up to 12 steps, towards 0.12 eV/Å. Atoms tagged 0 stayed where the potentials put them, and those tagged 2 moved as one body. The undoped stacks' and crystalline oxides' values were calculated beforehand in the DFT code, with the same PAW files. A threshold shift is the vacuum step of a blank, which is the same stack with a layer of HfO₂, less this stack's. The blank's layer has as many cations as this one. What HSE06 adds to the blank is taken from a blank with eight. No cell was tested for whether bonds still join the silica to the hafnia.", "check_against_measurements": "At this dose the method failed its check. With La, Al and Y, mean shifts from the blank were 0.37 V off, where predicting no shift gives 0.29, though the three came out in the measured order. From the stack with no layer, which wasn't the check's zero, they were 0.20 V off. The measured values were interpolated or scaled from other doses, and the other elements and quantities are unchecked at this one. Measured with Sr alone, in other stacks: the most negative of five caps of unknown dose (Kirsch et al., Applied Physics Letters, 2008), whose shifts were 0.25 to 0.6 V in size (Sivasubramani et al., VLSI Symposium 2007). No measured shift was compared for Zr.", "limits": "There is no silicon channel, gate metal or fixed charge, and the layer was put at the interface by hand. The potentials have no explicit long-range electrostatics. PET-MAD's energies favour large dipoles more than r²SCAN's do, so it probably exaggerates differences between layers. The slab's free faces can set its gap. The melt's height is fixed by an assumed volume for each oxide, which the added thickness mostly repeats.", "note": "This is one small glass. Its step scatters from glass to glass by 0.6 to 1.2 V, depending on the layer, so only the mean of many is a prediction. A state's shares are as the DFT code divides it among the atoms, and another division would give other shares.", "zero_of_the_shifts": "The blank only adds HfO₂ to HfO₂, which should shift nothing, yet its vacuum step lies 0.41 ± 0.05 V from that of the stack with no layer, for an unknown cause. So the zero of these shifts is unsure by about that much, and those from the blank were mostly more negative than the measured ones.", "threshold_shift_of_all_cells_V": {"mean": -0.906, "standard_error": 0.074, "cells": 127, "mean_from_the_stack_with_no_layer": -0.501}, "r2SCAN": {"vacuum_step_hafnia_less_silica_eV": -1.936, "slab_gap_eV": 2.928, "highest_filled_state_shares": {"O": 0.94, "Si": 0.04, "Hf": 0.0, "Zr": 0.0, "Sr": 0.02}, "lowest_empty_state_shares": {"O": 0.41, "Si": 0.0, "Hf": 0.58, "Zr": 0.01, "Sr": 0.0}, "threshold_shift_V": 0.142, "largest_force_left_eV_per_angstrom": 0.603, "dopants": {"Sr": {"effective_coordination_number": 5.15, "oxygen_bond_angstrom": 2.551, "share_of_its_oxygens_on_Si": 0.44, "share_of_its_oxygens_on_Hf": 0.52}, "Zr": {"effective_coordination_number": 5.14, "oxygen_bond_angstrom": 2.086, "share_of_its_oxygens_on_Si": 0.33, "share_of_its_oxygens_on_Hf": 0.6}}, "Si_O_Si_bridges": 40, "oxygens_on_one_Si": 16, "O_O_bonds": 0}, "structure_from_the_learned_potentials": {"cell_angstrom": [10.5, 10.5, 31.0], "elements": "O O O O O O O O O O Si O O Si O Si O Si Si Si O O Si O Si Si O O O O O O O O O Si Si Si Si O O O O Si Si Si Si O O O O O O Si O Si Si Si O Si Si O O O Si O O O O O O O O O Hf O O Hf O O O O Hf Hf O Hf Hf O O O O O O O Hf Hf Hf O O O Hf O O O O Hf O O O O O Hf Hf O O O O Hf O O O Hf Hf O O Hf Hf O O O Hf O Hf O O Hf Hf O Hf O Hf O O O O Zr Sr O O Zr O Zr O O O O O O Sr Zr Sr Sr O O O Zr O Zr O O O Sr O Sr", "tags": "111111010110011001101100110001111110100000001100101011010100010101000000212212122222111121121111122112211112221212222211212122112222211111212211111111111111111111111111111111", "positions_angstrom": [[0.89, 7.118, 15.781], [7.736, 8.828, 12.041], [10.094, 9.924, 11.106], [1.733, 0.277, 9.782], [4.562, 7.159, 13.438], [9.365, 1.701, 15.306], [4.453, 9.65, 6.972], [9.51, 0.12, 13.438], [8.537, 1.467, 6.523], [8.798, 6.499, 11.4], [1.182, 6.002, 16.953], [7.376, 3.233, 5.21], [0.946, 4.693, 7.212], [2.369, 3.68, 12.992], [5.839, 0.103, 10.803], [6.876, 3.673, 9.134], [5.668, 2.308, 6.735], [5.897, 0.267, 14.277], [0.77, 3.133, 10.577], [7.638, 4.477, 6.251], [7.716, 4.516, 10.243], [6.934, 2.124, 9.654], [7.037, 1.801, 5.995], [3.736, 7.984, 9.031], [8.93, 0.189, 14.95], [0.214, 10.356, 9.672], [4.227, 7.091, 6.624], [0.634, 2.072, 6.804], [2.06, 8.692, 7.105], [10.138, 8.151, 13.005], [0.978, 3.364, 13.752], [1.757, 4.542, 16.566], [7.32, 10.358, 14.996], [10.317, 2.061, 11.211], [4.294, 6.023, 10.898], [10.15, 5.696, 7.236], [8.664, 7.597, 12.605], [1.544, 3.213, 7.541], [5.978, 0.838, 9.382], [6.539, 0.26, 5.618], [0.088, 8.867, 8.938], [5.784, 6.479, 8.601], [7.687, 3.846, 7.749], [4.573, 2.698, 7.861], [6.242, 9.266, 11.68], [4.856, 7.092, 9.815], [0.469, 8.68, 7.356], [9.09, 5.178, 6.111], [5.689, 8.083, 10.767], [5.279, 3.87, 8.776], [5.508, 4.85, 13.065], [10.352, 9.984, 6.58], [10.424, 4.557, 10.781], [0.105, 9.692, 12.607], [9.738, 0.863, 8.71], [4.316, 5.822, 12.541], [5.798, 6.813, 6.993], [9.133, 5.386, 10.259], [4.536, 1.378, 8.817], [9.944, 0.983, 7.11], [3.575, 8.362, 7.442], [8.057, 7.139, 14.071], [6.461, 5.6, 6.164], [2.179, 3.219, 11.442], [6.073, 9.755, 6.835], [2.841, 5.243, 12.97], [9.519, 5.755, 8.729], [6.605, 8.215, 6.683], [3.15, 3.108, 7.2], [6.627, 10.364, 8.251], [1.504, 2.949, 9.129], [10.481, 7.232, 6.839], [4.625, 1.332, 23.972], [4.594, 4.475, 20.325], [1.123, 8.053, 25.362], [1.12, 9.307, 23.779], [4.576, 2.609, 16.306], [6.372, 5.469, 24.262], [9.484, 2.896, 21.403], [1.125, 6.582, 23.974], [6.371, 4.094, 25.732], [8.119, 9.309, 23.779], [9.872, 5.47, 24.262], [4.625, 2.802, 25.364], [5.409, 7.97, 16.119], [1.251, 4.392, 21.68], [2.612, 1.286, 20.225], [6.878, 2.8, 21.544], [8.122, 6.585, 23.972], [9.178, 8.007, 18.119], [2.769, 0.016, 22.106], [1.126, 4.056, 23.782], [5.864, 8.017, 21.578], [6.577, 10.485, 22.17], [4.552, 6.408, 21.16], [9.725, 6.504, 19.498], [1.207, 9.109, 21.644], [2.874, 1.654, 25.79], [2.872, 4.095, 25.74], [4.899, 5.171, 15.726], [8.08, 4.566, 21.554], [9.868, 1.656, 25.789], [2.874, 6.906, 25.79], [6.214, 5.325, 22.155], [8.473, 4.69, 19.527], [5.246, 3.399, 14.597], [4.62, 9.618, 19.525], [6.372, 9.346, 25.737], [8.123, 1.337, 23.963], [4.623, 6.584, 23.97], [9.696, 4.66, 15.128], [9.87, 0.219, 24.263], [4.869, 3.185, 21.736], [6.371, 6.903, 25.789], [9.872, 6.905, 25.788], [4.629, 9.308, 23.777], [4.62, 4.057, 23.781], [2.872, 0.22, 24.262], [3.16, 8.096, 21.24], [8.172, 6.816, 20.802], [1.122, 1.332, 23.979], [4.687, 9.788, 21.504], [4.624, 8.053, 25.362], [9.892, 10.356, 22.066], [2.873, 9.346, 25.731], [8.123, 2.803, 25.358], [9.88, 3.109, 19.325], [2.942, 9.477, 17.256], [8.123, 4.061, 23.776], [6.377, 1.652, 25.786], [8.122, 8.054, 25.363], [9.871, 4.097, 25.733], [6.375, 0.217, 24.261], [2.836, 5.529, 22.126], [9.903, 5.318, 22.204], [8.388, 4.436, 16.463], [7.785, 8.545, 21.75], [8.566, 1.539, 19.332], [1.123, 2.805, 25.366], [4.589, 6.909, 19.235], [2.874, 5.467, 24.266], [9.868, 9.347, 25.734], [8.035, 9.66, 20.222], [0.618, 4.809, 19.837], [10.12, 5.838, 17.492], [8.229, 1.15, 21.21], [3.032, 8.578, 14.799], [7.158, 3.722, 15.193], [1.694, 9.85, 19.798], [5.997, 6.61, 14.97], [9.537, 9.524, 15.929], [9.37, 7.461, 16.062], [2.565, 2.882, 21.506], [6.136, 1.736, 13.667], [2.089, 6.704, 18.099], [1.663, 1.46, 16.215], [3.478, 1.848, 18.583], [4.601, 0.098, 15.23], [10.158, 10.338, 18.3], [0.547, 3.02, 15.69], [3.949, 4.442, 17.878], [8.883, 2.76, 12.955], [5.51, 9.685, 13.07], [7.651, 6.35, 16.546], [0.288, 7.664, 20.72], [3.083, 8.39, 18.903], [3.543, 2.76, 13.58], [3.482, 0.995, 16.767], [0.856, 1.836, 19.477], [1.64, 9.89, 13.011], [4.618, 1.357, 21.029], [3.078, 0.782, 11.537], [9.717, 3.158, 17.354], [6.538, 8.242, 18.295]]}, "structure_after_r2SCAN": {"cell_angstrom": [10.5, 10.5, 31.0], "elements": "O O O O O O O O O O Si O O Si O Si O Si Si Si O O Si O Si Si O O O O O O O O O Si Si Si Si O O O O Si Si Si Si O O O O O O Si O Si Si Si O Si Si O O O Si O O O O O O O O O Hf O O Hf O O O O Hf Hf O Hf Hf O O O O O O O Hf Hf Hf O O O Hf O O O O Hf O O O O O Hf Hf O O O O Hf O O O Hf Hf O O Hf Hf O O O Hf O Hf O O Hf Hf O Hf O Hf O O O O Zr Sr O O Zr O Zr O O O O O O Sr Zr Sr Sr O O O Zr O Zr O O O Sr O Sr", "tags": "111111010110011001101100110001111110100000001100101011010100010101000000212212122222111121121111122112211112221212222211212122112222211111212211111111111111111111111111111111", "positions_angstrom": [[0.928, 7.222, 15.543], [7.798, 8.865, 11.69], [10.084, 9.896, 11.096], [1.736, 0.267, 9.797], [4.238, 7.146, 13.301], [9.303, 1.654, 15.38], [4.453, 9.65, 6.972], [9.272, 0.147, 13.359], [8.537, 1.467, 6.523], [8.839, 6.498, 11.333], [1.252, 6.158, 16.736], [7.376, 3.233, 5.21], [0.946, 4.693, 7.212], [2.112, 3.7, 13.02], [5.774, 0.016, 10.755], [6.876, 3.673, 9.134], [5.668, 2.308, 6.735], [5.756, 0.233, 14.104], [0.722, 3.061, 10.549], [7.638, 4.477, 6.251], [7.735, 4.48, 10.252], [6.926, 2.122, 9.714], [7.037, 1.801, 5.995], [3.736, 7.984, 9.031], [8.776, 0.228, 14.912], [0.212, 10.362, 9.679], [4.227, 7.091, 6.624], [0.634, 2.072, 6.804], [2.06, 8.692, 7.105], [10.006, 8.196, 13.042], [0.652, 3.525, 13.694], [1.663, 4.633, 16.355], [7.14, 10.597, 14.968], [10.218, 1.962, 11.037], [4.063, 5.977, 10.76], [10.15, 5.696, 7.236], [8.589, 7.649, 12.443], [1.544, 3.213, 7.541], [5.978, 0.838, 9.382], [6.539, 0.26, 5.618], [0.088, 8.867, 8.938], [5.784, 6.479, 8.601], [7.687, 3.846, 7.749], [4.573, 2.698, 7.861], [6.243, 9.178, 11.574], [4.793, 7.029, 9.787], [0.469, 8.68, 7.356], [9.09, 5.178, 6.111], [5.633, 7.922, 10.824], [5.279, 3.87, 8.776], [5.201, 4.854, 12.882], [10.352, 9.984, 6.58], [10.438, 4.509, 10.76], [-0.033, 9.748, 12.63], [9.738, 0.863, 8.71], [3.999, 5.818, 12.394], [5.798, 6.813, 6.993], [9.165, 5.348, 10.247], [4.536, 1.378, 8.817], [9.944, 0.983, 7.11], [3.575, 8.362, 7.442], [7.742, 7.273, 13.792], [6.461, 5.6, 6.164], [2.068, 3.031, 11.528], [6.073, 9.755, 6.835], [2.522, 5.26, 12.797], [9.519, 5.755, 8.729], [6.605, 8.215, 6.683], [3.15, 3.108, 7.2], [6.627, 10.364, 8.251], [1.504, 2.949, 9.129], [10.481, 7.232, 6.839], [4.484, 1.5, 23.702], [4.449, 4.656, 20.043], [0.982, 8.221, 25.092], [0.98, 9.475, 23.508], [4.807, 2.563, 16.076], [6.231, 5.636, 23.991], [9.365, 3.064, 21.088], [0.984, 6.749, 23.704], [6.23, 4.262, 25.461], [7.978, 9.477, 23.509], [9.732, 5.638, 23.991], [4.484, 2.969, 25.093], [5.115, 8.007, 15.888], [1.098, 4.551, 21.402], [2.431, 1.507, 19.869], [6.732, 2.979, 21.253], [7.982, 6.752, 23.701], [8.961, 8.077, 17.972], [2.638, 0.206, 21.847], [0.985, 4.223, 23.512], [5.707, 8.223, 21.372], [6.432, 10.692, 21.905], [4.426, 6.599, 20.919], [9.581, 6.674, 19.298], [1.091, 9.311, 21.371], [2.734, 1.822, 25.519], [2.732, 4.262, 25.47], [5.57, 5.003, 15.626], [7.934, 4.754, 21.307], [9.727, 1.823, 25.519], [2.734, 7.073, 25.519], [6.058, 5.492, 21.894], [8.312, 4.901, 19.338], [5.262, 3.334, 14.29], [4.522, 9.812, 19.26], [6.231, 9.513, 25.467], [7.982, 1.505, 23.693], [4.482, 6.751, 23.7], [9.358, 5.34, 15.084], [9.73, 0.387, 23.992], [4.718, 3.366, 21.45], [6.231, 7.07, 25.518], [9.732, 7.073, 25.517], [4.488, 9.476, 23.506], [4.479, 4.224, 23.51], [2.732, 0.387, 23.991], [3.022, 8.284, 20.935], [8.04, 7.015, 20.664], [0.981, 1.5, 23.708], [4.554, 10.012, 21.223], [4.484, 8.221, 25.091], [9.761, 10.563, 21.798], [2.732, 9.514, 25.46], [7.982, 2.971, 25.088], [9.675, 3.326, 18.985], [2.817, 9.717, 17.064], [7.982, 4.229, 23.506], [6.236, 1.82, 25.516], [7.981, 8.221, 25.092], [9.73, 4.264, 25.463], [6.234, 0.384, 23.991], [2.698, 5.691, 21.865], [9.772, 5.489, 21.943], [7.838, 4.569, 15.918], [7.629, 8.735, 21.49], [8.422, 1.713, 19.04], [0.982, 2.972, 25.096], [4.561, 7.135, 19.048], [2.733, 5.634, 23.996], [9.727, 9.514, 25.464], [7.897, 9.853, 19.964], [0.475, 4.948, 19.586], [10.272, 6.146, 17.42], [8.089, 1.35, 20.929], [2.803, 8.641, 14.718], [7.296, 3.537, 14.37], [1.552, 10.07, 19.538], [5.852, 6.82, 14.657], [9.334, 9.49, 15.768], [9.321, 7.362, 15.846], [2.4, 3.046, 21.201], [5.853, 1.596, 13.237], [2.327, 6.807, 17.744], [1.597, 1.735, 15.955], [3.374, 2.089, 18.278], [4.38, 0.124, 14.924], [9.9, 10.378, 18.132], [0.295, 3.141, 15.611], [3.997, 4.589, 17.596], [8.412, 2.394, 12.44], [5.661, 9.449, 13.061], [7.477, 6.56, 16.354], [0.22, 7.863, 20.42], [3.011, 8.573, 18.675], [3.278, 2.916, 13.796], [3.396, 1.168, 16.488], [0.729, 2.104, 18.974], [1.469, 10.018, 13.079], [4.456, 1.556, 20.713], [3.051, 0.707, 11.583], [9.254, 3.601, 17.024], [6.449, 8.338, 17.97]]}, "run_times": ["melt and quench of 2 cells with the learned potential PET-MAD, 64 runs (174 atoms): 2,868 to 5,263 s each on 4 vCPUs (AMD EPYC, Intel Xeon).", "r²SCAN relaxation, 127 runs (174 atoms): 126 to 1,047 s each on 16 vCPUs (AMD EPYC, Intel Xeon).", "HSE06 single point, 4 runs (174 atoms): 421 to 773 s each on 16 vCPUs (AMD EPYC)."]}